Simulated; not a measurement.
{"formula": "Ti3O5(OH)2", "space_group": "C2/m", "property": "relaxed structure and ground state", "method": {"name": "r²SCAN", "program": "ABINIT 10.8.3", "in_general": "The crystal is relaxed with density functional theory in ABINIT, a plane-wave PAW code, using r²SCAN, a meta-GGA functional, with spin. DFT starts from a learned potential's guess (PET-MAD or PET-OMat) where that lies near the starting structure, and from the starting structure too where the guess goes far. A few collinear magnetic orders are tried wherever a moment survives, and the relaxation keeps the starting symmetry unless such an order lowers it. All this is at 0 K, for perfectly ordered crystals, without zero-point energy, spin–orbit coupling, a Hubbard U or long-range dispersion forces. ABINIT's PAW files are the JTH set, which was made with PBE.", "caveats": ["With this program's PAW files, the formation energies of some oxides, nitrides and fluorides lay 0.04 to 0.07 eV per atom from another program's in tests."]}, "values": {"volume_Å3_per_atom": 11.93, "density_g_per_cm3": 2.99, "formation_energy_eV_per_atom": -2.67, "band_gap_eV": 3.55, "least_direct_gap_eV": 3.61, "magnetic_order": "none"}, "structure": {"cell": {"a": 16.366, "b": 3.746, "c": 9.462, "beta": 99.33}, "sites": [["Ti", "4i", 0.127, 0, 0.3456], ["Ti", "4i", 0.1758, 0, 0.0132], ["Ti", "4i", 0.2291, 0, 0.7149], ["O", "4i", 0.0202, 0, 0.3527], ["O", "4i", 0.0839, 0, 0.1126], ["O", "4i", 0.1368, 0, 0.8283], ["O", "4i", 0.1721, 0, 0.5421], ["O", "4i", 0.2395, 0, 0.2457], ["O", "4i", 0.2923, 0, 0.9563], ["O", "4i", 0.3439, 0, 0.6722], ["H", "4i", 0.0244, 0, 0.0999], ["H", "4i", 0.0373, 0, 0.6942]], "relaxed_in": "r²SCAN", "starting_structure": "a calculated one from the Materials Project", "before_relaxation": {"space_group": "C2/m", "cell": {"a": 16.74, "b": 3.778, "c": 9.507, "beta": 100.28}, "sites": [["Ti", "4i", 0.1271, 0, 0.3397], ["Ti", "4i", 0.1771, 0, 0.007], ["Ti", "4i", 0.2311, 0, 0.7113], ["O", "4i", 0.0217, 0, 0.3448], ["O", "4i", 0.0868, 0, 0.1059], ["O", "4i", 0.1393, 0, 0.8204], ["O", "4i", 0.1746, 0, 0.5368], ["O", "4i", 0.2386, 0, 0.2476], ["O", "4i", 0.2925, 0, 0.9601], ["O", "4i", 0.3452, 0, 0.6755], ["H", "4i", 0.0282, 0, 0.0948], ["H", "4i", 0.037, 0, 0.6942]]}}, "notes_on_the_results": {"notes": ["Relaxed Ti₃O₅(OH)₂: space group C2/m, 24 atoms in the primitive cell, 11.93 Å³ per atom, 2.99 g/cm³", "Neighbours: Ti1 has 6 O (4 at 1.76 to 1.95 and 2 at 2.20 Å) [TiO₆ octahedron, uneven bonds, angles 74 to 105°]. Ti2 has 6 O at 1.76 to 2.28 Å [TiO₆ octahedron, uneven bonds, angles 78 to 108°]. Ti3 has 6 O (1 at 1.75, 4 at 1.96 to 1.99 and 1 at 2.35 Å) [TiO₆ octahedron, uneven bonds, angles 74 to 105°]. O1 has 1 H at 0.97 Å and 1 Ti at 1.76 Å. O2 has 1 H at 0.96 Å and 2 Ti at 1.90 and 2.20 Å (Ti–O–Ti 110°). O3 has 2 Ti at 1.76 and 1.99 Å (111° apart). O4 has 2 Ti at 1.75 and 1.89 Å (171° apart). O5 has 4 Ti (2 at 1.96, 1 at 2.20 and 1 at 2.28 Å, the nearest two 145° apart). O6 has 4 Ti (2 at 1.95, 1 at 2.06 and 1 at 2.35 Å). O7 has 3 Ti (2 at 1.95 and 1 at 1.98 Å). H1 has 1 O at 0.96 Å, and faces 1 O at 2.46 Å (O–H···O 133°). H2 has 1 O at 0.97 Å, and faces 1 O at 1.90 Å (O–H···O 165°). The shortest Ti–Ti distance is 3.09 Å.", "The strongest bonds, judged by their lengths, form layers, and the shortest contact between those is O–H at 1.90 Å. Between atoms other than H it is O–O at 2.85 Å.", "DFT ends in this structure both from the starting structure and from a learned potential's guess.", "Formation energy: −2.670 eV per atom, from ω-Ti (space group P6/mmm, lower in r²SCAN than its usual form), O₂ molecules and H₂ molecules.", "Magnetism: no moments survive from a start with parallel spins.", "Band gap (r²SCAN): 3.55 eV, indirect, from a point near k = (0.92, 0.33, −0.08) to the zone-boundary point k = (1, 0, 0). The least direct gap is 3.61 eV, at a point near k = (0.14, 0, 0.32). Here k is in the reciprocal axes of the conventional cell."]}, "run_times": {"this_calculation": ["ABINIT, r²SCAN single point, 2 runs (24 atoms, 25 k-points, spin-polarised, light settings): 13 to 20 min each on 16 vCPUs.", "The learned potential PET-OMat, finite-difference Hessian to precondition DFT's relaxation, 3 runs (24 atoms): 11 to 12 s each on 4 vCPUs, summing to 34 s.", "ABINIT, r²SCAN relaxation, 3 runs (24 atoms): from 31 min (25 k-points, 7 steps) to 59 min (80 k-points, 3 steps) on 16 vCPUs, summing to 2.5 h.", "ABINIT, r²SCAN single point with band energies (24 atoms, 36 k-points, bands at 94 k-points): 35 min on 16 vCPUs (AMD EPYC).", "Together these used 58 vCPU-hours."]}}